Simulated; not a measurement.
{"formula": "Zr2RuAu", "space_group": "P4/mmm", "property": "plasma frequency and Fermi velocity", "method": {"name": "r²SCAN", "program": "The DFT code and BoltzTraP2 26.3.1", "known_error": "In our tests on 28 metals, its plasma frequencies missed the measured ones by 13% in the median and were mostly too high, most of all in the magnets Fe and FeSn, at 1.7 and 2.6 times the measured."}, "notes": ["BoltzTraP2 interpolated the bands from 600 irreducible k-points. The sums over the Fermi surface are at 300 K, without spin–orbit coupling. The plasma frequency is Drude's, unscreened. All electrons are taken to have one mean free path λ, which isn't calculated. Correlations that make electrons heavier are left out."], "values": {"plasma_frequency_eV": 4.88, "rms_fermi_velocity_1e5_m_per_s": 4.74, "resistivity_times_mean_free_path_1e-16_ohm_m2": 10.3, "lowest_plasma_frequency_eV": 4.16, "highest_plasma_frequency_eV": 5.2, "resistivity_times_mean_free_path_along_best_axis_1e-16_ohm_m2": 9.18, "resistivity_times_mean_free_path_along_worst_axis_1e-16_ohm_m2": 13.4}, "structure": {"cell": {"a": 3.226, "c": 7.171}, "sites": [["Zr", "2g", 0, 0, 0.2304], ["Ru", "1c", 0.5, 0.5, 0], ["Au", "1d", 0.5, 0.5, 0.5]], "relaxed_in": "r²SCAN", "starting_structure": "a calculated one from the Alexandria database"}, "ground_state": {"method": "r²SCAN", "program": "dft", "energy_above_hull_meV_per_atom": 79, "magnetic_order": "none"}, "notes_on_the_results": {"notes": ["The plasma frequency is 5.20 eV in the ab plane and 4.16 along c, with a root mean square of 4.88. On their own k-mesh, these sums have 0.76 states per eV and atom at the Fermi level.", "The resistivity times λ is 9.18 × 10⁻¹⁶ Ω m² in the ab plane and 13.4 along c, with a harmonic mean of 10.3."]}, "run_times": {"this_property": ["r²SCAN single point with band energies, 5 runs (4 atoms, 576 k-points): from 10 s (bands at 105 k-points) to 16 s (bands at 320 k-points) on 4 vCPUs (AMD EPYC), summing to 66 s.", "BoltzTraP2, band interpolation and Boltzmann transport, 3 runs (4 atoms): from 8 s (3 bands, 105 irreducible k-points) to 12 s (4 bands, 252 irreducible k-points) on 4 vCPUs (AMD EPYC), summing to 31 s.", "Together these used 6.5 vCPU-minutes."]}}